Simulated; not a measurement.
{"material": "Pm-3n Nb₃Au(100) on P6₃/mmc Ti₂AlC(0001)", "family": "joints between two conductors", "design": {"substrate": "Ti2AlC", "film": "Nb3Au", "fit": 1}, "method": "One abrupt interface between two stoichiometric slabs in vacuum, at 0 K, with the film strained to the substrate. Indices are on the axes of each space group's standard setting. Each crystal was relaxed beforehand in r²SCAN+rVV10 in VASP. The learned potential PET-MAD ranked its faces and endings, and with D3 chose the arrangement, and but for magnetic metals and some other magnets set the film's thinning and inner displacements and each slab's far face, which DFT holds as they are. r²SCAN+rVV10 in our DFT code (PAW, 480 eV, dipole correction) relaxed up to 6 Å on each side of the interface, and the same atoms of each slab alone, for up to three pairs of endings. The values are those of the pair with the highest work of separation less the cost of its two cuts, which is the potential's less what the bare slabs gain in DFT.", "check_against_measurements": {"summary": "The works were compared with published values for 30 pairs. The 6 pairs of solid elements, whose values rest on estimated surface energies, were 0.27 J/m² off (root mean square), but the 24 of a metal on a carbide, nitride or boride, mostly measured as liquid drops and then raised by 28% (the median by which the solid metals' calculated surface energies exceed their liquids' measured surface tensions), were 1.3 J/m² too high on average, and their differences hardly beat predicting none (1.15 against 1.26 J/m²). The work functions of 41 faces, nearly all of elements, were 0.31 eV off, and 0.11 eV too low on average. Works between other compounds, and the distance, are unchecked. About a fifth of the library was added after this comparison: most of its magnets, ordered alloys and semimetals, every crystal of over 24 atoms, and those with Pr, Nd or a noble gas.", "properties": {"work of separation": {"bar": "missed, with an error in a change of 1.18 J/m², against a bar of 0.45 and 1.44 for predicting no change", "least_change_taken_as_resolved": "1.45 J/m²"}, "contact potential": {"bar": "missed, with an error in a change of 0.41 eV, against a bar of 0.30 and 0.82 for predicting no change", "least_change_taken_as_resolved": "0.45 eV"}}}, "warnings": ["Nothing tests how far the two crystals would react in time, or whether this interface could be grown. Other faces, endings or oxygen contents can give very different values."], "substrate": {"formula": "Ti2AlC", "space_group": "P6_3/mmc", "lattice_lengths_A": [3.052, 3.052, 13.682], "face": "(0001)", "cells_in_the_ending": 1, "outer_planes_before_relaxing": "Ti, C at 1.1 Å, Ti at 2.3 Å", "on_the_relaxed_bare_face": "each element's outermost atom lies at a depth of 0.0 Å for Ti, 1.1 Å for C and 4.6 Å for Al", "bare_work_function_eV": 4.82}, "film": {"formula": "Nb3Au", "space_group": "Pm-3n", "lattice_lengths_A": [5.203, 5.203, 5.203], "face": "(100)", "cells_in_the_ending": 1, "outer_planes_before_relaxing": "Nb₂Au, Nb at 1.3 Å, Nb₂Au at 2.6 Å", "on_the_relaxed_bare_face": "each element's outermost atom lies at a depth of 0.0 Å for Au and 0.2 Å for Nb", "note": "The lattice lengths are the unstrained crystal's, and the bare levels the strained film's.", "bare_work_function_eV": 4.58}, "fit": "3 cells of Nb₃Au(100) on 10 of Ti₂AlC(0001), with [010] along [1-100], in 80.7 Å² and 140 atoms; the film is strained by +1.6% and −2.2% in the plane and +0.4% along its normal", "values": {"work_of_separation_J_per_m2": 4.62, "shortest_distance_across_A": 2.72, "contact_potential_eV": -0.23}, "standard_errors": {}, "definitions": {"work_of_separation_J_per_m2": "The energy to part the interface into two relaxed slabs, with the film still strained.", "shortest_distance_across_A": "The shortest distance between an atom of the substrate and one of the film.", "contact_potential_eV": "The film's work function less the substrate's, on the bare faces that join."}, "search": ["the learned potential PET-MAD, with D3's dispersion, relaxed 32 placings of 4 pairs of endings, and has a work of separation of 4.84 J/m² for this one", "Ti₂AlC ends, before relaxing and in one cell of its face, in Ti, C at 1.1 Å, Ti at 2.3 Å", "Nb₃Au ends, before relaxing and in one cell of its face, in Nb₂Au, Nb at 1.3 Å, Nb₂Au at 2.6 Å"], "other_endings": ["in the same DFT with Nb₃Au ending in Nb, Nb₂Au at 1.3 Å, Nb at 2.6 Å, which ranks 0.77 J/m² behind: contact potential −0.98 eV and work of separation 3.82 J/m², with a bare work function of 3.84 eV for Nb₃Au and Nb–Ti nearest across (its joined cell's furthest atom, of Nb, moved 0.38 Å)", "in the same DFT with Ti₂AlC ending in Al, Ti at 2.3 Å and Nb₃Au ending in Nb, Nb₂Au at 1.3 Å, Nb at 2.6 Å, which ranks 0.77 J/m² behind: contact potential −0.46 eV and work of separation 3.85 J/m², with a bare work function of 4.29 eV for Ti₂AlC, a bare work function of 3.84 eV for Nb₃Au and Nb–Al nearest across (its joined cell's furthest atom, of Al, moved 2.02 Å; less sure, for a rearranged joined cell)"], "bonding": "shortest distance across 2.72 Å (Au–Ti, the film's atom first); contacts within 1.17 times their covalent radii and 0.7 Å of both atoms' shortest: Au–Ti 11.2 per nm² at 2.72–3.16 Å, Nb–Ti 23.6 per nm² at 2.87–3.59 Å", "structure": {"cell_A": [[0.0, 5.286, 0.0], [-15.26, 0.0, 0.0], [0.0, 0.0, 38.4]], "symbols": "Al Ti C Ti Al Ti C Ti Al Ti C Ti Al Ti C Ti Al Ti C Ti Al Ti C Ti Al Ti C Ti Al Ti C Ti Al Ti C Ti Al Ti C Ti Al Ti C Ti Al Ti C Ti Al Ti C Ti Al Ti C Ti Al Ti C Ti Al Ti C Ti Al Ti C Ti Al Ti C Ti Al Ti C Ti Al Ti C Ti Nb Nb Nb Au Nb Nb Nb Au Nb Nb Nb Au Nb Nb Nb Au Nb Nb Nb Au Nb Nb Nb Au Nb Nb Nb Au Nb Nb Nb Au Nb Nb Nb Au Nb Nb Nb Au Nb Nb Nb Au Nb Nb Nb Au Nb Nb Nb Au Nb Nb Nb Au Nb Nb Nb Au", "substrate_atoms": 80, "positions_from_the_learned_potential_A": [[-12.2, 1.76, 6.62], [-10.68, 0.88, 8.85], [-12.21, 5.29, 10.01], [-12.21, 1.76, 11.16], [-10.68, 0.88, 13.41], [-12.21, 1.76, 15.67], [-12.2, 0.0, 16.83], [-10.65, 0.88, 17.93], [-13.73, 4.4, 6.62], [-12.21, 3.52, 8.85], [-13.73, 2.64, 10.01], [-13.73, 4.4, 11.16], [-12.21, 3.52, 13.41], [-13.73, 4.41, 15.68], [-13.72, 2.64, 16.81], [-12.2, 3.52, 18.0], [-9.15, 1.76, 6.62], [-7.63, 0.88, 8.85], [-9.15, 5.29, 10.01], [-9.15, 1.76, 11.16], [-7.63, 0.88, 13.41], [-9.16, 1.75, 15.64], [-9.15, 5.27, 16.78], [-7.63, 0.86, 17.97], [-10.68, 4.4, 6.62], [-9.15, 3.52, 8.85], [-10.68, 2.64, 10.01], [-10.68, 4.4, 11.16], [-9.16, 3.52, 13.41], [-10.69, 4.4, 15.66], [-10.68, 2.64, 16.79], [-9.15, 3.47, 17.94], [-6.1, 1.76, 6.62], [-4.58, 0.88, 8.85], [-6.1, 5.29, 10.01], [-6.1, 1.76, 11.16], [-4.58, 0.88, 13.41], [-6.1, 1.75, 15.64], [-6.11, 5.27, 16.78], [-4.61, 0.89, 17.93], [-7.62, 4.4, 6.62], [-6.1, 3.52, 8.85], [-7.63, 2.64, 10.01], [-7.63, 4.4, 11.16], [-6.1, 3.52, 13.41], [-7.63, 4.39, 15.65], [-7.63, 2.61, 16.77], [-6.11, 3.48, 17.93], [-3.05, 1.76, 6.62], [-1.52, 0.88, 8.85], [-3.05, 5.29, 10.01], [-3.05, 1.76, 11.16], [-1.53, 0.88, 13.41], [-3.05, 1.77, 15.67], [-3.06, 0.01, 16.84], [-1.55, 0.9, 17.99], [-4.57, 4.4, 6.62], [-3.05, 3.52, 8.85], [-4.58, 2.64, 10.01], [-4.58, 4.4, 11.16], [-3.05, 3.52, 13.41], [-4.57, 4.4, 15.66], [-4.57, 2.65, 16.79], [-3.05, 3.52, 18.0], [-15.25, 1.76, 6.62], [-13.73, 0.88, 8.85], [-15.26, 5.29, 10.01], [-15.26, 1.76, 11.16], [-13.73, 0.88, 13.41], [-15.26, 1.76, 15.67], [-15.26, 0.02, 16.8], [-13.71, 0.9, 17.99], [-1.52, 4.4, 6.62], [-15.26, 3.52, 8.85], [-1.52, 2.64, 10.01], [-1.52, 4.4, 11.16], [0.0, 3.52, 13.41], [-1.53, 4.41, 15.68], [-1.54, 2.64, 16.81], [-15.26, 3.53, 17.92], [-7.66, 4.8, 31.78], [-8.9, 2.16, 30.57], [-6.42, 2.17, 30.56], [-10.2, 4.81, 30.76], [-7.66, 4.81, 29.35], [-10.21, 0.84, 28.07], [-10.21, 3.5, 28.07], [-7.66, 2.17, 28.0], [-7.66, 4.81, 26.75], [-8.93, 2.17, 25.43], [-6.38, 2.17, 25.43], [-10.21, 4.81, 25.43], [-7.66, 4.75, 24.03], [-10.24, 0.79, 22.79], [-10.16, 3.47, 22.86], [-7.66, 2.07, 22.91], [-7.65, 4.72, 21.28], [-8.94, 2.01, 20.4], [-6.38, 2.02, 20.4], [-10.23, 4.67, 20.16], [-2.57, 4.8, 31.78], [-3.81, 2.16, 30.57], [-1.33, 2.17, 30.56], [-5.12, 4.81, 30.76], [-2.57, 4.81, 29.35], [-5.12, 0.84, 28.07], [-5.12, 3.5, 28.07], [-2.57, 2.17, 28.0], [-2.58, 4.81, 26.75], [-3.85, 2.17, 25.43], [-1.3, 2.17, 25.43], [-5.12, 4.81, 25.43], [-2.58, 4.85, 24.04], [-5.08, 0.79, 22.8], [-5.17, 3.48, 22.86], [-2.57, 2.22, 22.91], [-2.57, 4.88, 21.31], [-3.83, 2.13, 20.41], [-1.3, 2.38, 20.43], [-5.08, 4.69, 20.16], [-12.75, 4.8, 31.78], [-13.98, 2.16, 30.57], [-11.51, 2.17, 30.56], [-0.03, 4.81, 30.76], [-12.74, 4.81, 29.35], [-0.03, 0.84, 28.07], [-0.03, 3.5, 28.07], [-12.75, 2.17, 28.0], [-12.75, 4.81, 26.75], [-14.02, 2.17, 25.43], [-11.47, 2.17, 25.43], [-0.03, 4.81, 25.43], [-12.75, 4.86, 24.03], [-0.03, 0.91, 22.9], [-0.03, 3.6, 22.78], [-12.74, 2.23, 22.91], [-12.75, 4.87, 21.29], [-14.02, 2.38, 20.42], [-11.5, 2.1, 20.41], [-0.03, 5.05, 20.19]], "relaxed_positions_A": [[-12.2, 1.76, 6.62], [-10.68, 0.88, 8.85], [-12.21, 5.29, 10.01], [-12.21, 1.76, 11.16], [-10.68, 0.88, 13.41], [-12.21, 1.76, 15.68], [-12.2, 0.0, 16.86], [-10.65, 0.89, 17.96], [-13.73, 4.4, 6.62], [-12.21, 3.52, 8.85], [-13.73, 2.64, 10.01], [-13.73, 4.4, 11.16], [-12.21, 3.52, 13.41], [-13.73, 4.42, 15.7], [-13.72, 2.65, 16.83], [-12.18, 3.52, 18.03], [-9.15, 1.76, 6.62], [-7.63, 0.88, 8.85], [-9.15, 5.29, 10.01], [-9.15, 1.76, 11.16], [-7.63, 0.88, 13.41], [-9.15, 1.74, 15.66], [-9.15, 5.26, 16.81], [-7.63, 0.86, 18.0], [-10.68, 4.4, 6.62], [-9.15, 3.52, 8.85], [-10.68, 2.64, 10.01], [-10.68, 4.4, 11.16], [-9.16, 3.52, 13.41], [-10.69, 4.4, 15.68], [-10.68, 2.64, 16.8], [-9.15, 3.47, 17.96], [-6.1, 1.76, 6.62], [-4.58, 0.88, 8.85], [-6.1, 5.29, 10.01], [-6.1, 1.76, 11.16], [-4.58, 0.88, 13.41], [-6.11, 1.74, 15.66], [-6.11, 5.26, 16.8], [-4.61, 0.89, 17.95], [-7.62, 4.4, 6.62], [-6.1, 3.52, 8.85], [-7.63, 2.64, 10.01], [-7.63, 4.4, 11.16], [-6.1, 3.52, 13.41], [-7.63, 4.39, 15.67], [-7.63, 2.61, 16.8], [-6.11, 3.47, 17.96], [-3.05, 1.76, 6.62], [-1.52, 0.88, 8.85], [-3.05, 5.29, 10.01], [-3.05, 1.76, 11.16], [-1.53, 0.88, 13.41], [-3.05, 1.77, 15.68], [-3.06, 0.01, 16.86], [-1.54, 0.92, 18.02], [-4.57, 4.4, 6.62], [-3.05, 3.52, 8.85], [-4.58, 2.64, 10.01], [-4.58, 4.4, 11.16], [-3.05, 3.52, 13.41], [-4.57, 4.41, 15.68], [-4.58, 2.65, 16.8], [-3.08, 3.52, 18.02], [-15.25, 1.76, 6.62], [-13.73, 0.88, 8.85], [-15.26, 5.29, 10.01], [-15.26, 1.76, 11.16], [-13.73, 0.88, 13.41], [-15.26, 1.77, 15.69], [-15.26, 0.03, 16.83], [-13.72, 0.91, 18.02], [-1.52, 4.4, 6.62], [-15.26, 3.52, 8.85], [-1.52, 2.64, 10.01], [-1.52, 4.4, 11.16], [0.0, 3.52, 13.41], [-1.53, 4.42, 15.7], [-1.54, 2.66, 16.82], [-15.26, 3.53, 17.95], [-7.66, 4.84, 31.83], [-8.9, 2.2, 30.61], [-6.42, 2.2, 30.61], [-10.2, 4.84, 30.8], [-7.66, 4.84, 29.39], [-10.2, 0.88, 28.11], [-10.21, 3.53, 28.11], [-7.66, 2.2, 28.04], [-7.66, 4.85, 26.79], [-8.93, 2.2, 25.48], [-6.38, 2.2, 25.47], [-10.21, 4.85, 25.47], [-7.66, 4.8, 24.11], [-10.21, 0.8, 22.81], [-10.18, 3.49, 22.93], [-7.66, 2.14, 22.93], [-7.65, 4.8, 21.33], [-8.95, 2.0, 20.43], [-6.37, 2.03, 20.43], [-10.22, 4.65, 20.18], [-2.57, 4.84, 31.83], [-3.81, 2.2, 30.61], [-1.33, 2.2, 30.61], [-5.11, 4.84, 30.8], [-2.57, 4.84, 29.39], [-5.12, 0.88, 28.11], [-5.12, 3.53, 28.11], [-2.57, 2.2, 28.04], [-2.58, 4.85, 26.79], [-3.85, 2.2, 25.48], [-1.3, 2.2, 25.47], [-5.12, 4.85, 25.47], [-2.57, 4.87, 24.11], [-5.1, 0.81, 22.81], [-5.14, 3.5, 22.92], [-2.58, 2.24, 22.94], [-2.57, 4.87, 21.33], [-3.82, 2.08, 20.44], [-1.3, 2.44, 20.47], [-5.09, 4.67, 20.17], [-12.75, 4.84, 31.83], [-13.98, 2.2, 30.61], [-11.51, 2.2, 30.61], [-0.03, 4.84, 30.8], [-12.74, 4.84, 29.39], [-0.03, 0.88, 28.11], [-0.03, 3.53, 28.11], [-12.75, 2.2, 28.04], [-12.75, 4.85, 26.79], [-14.02, 2.2, 25.48], [-11.47, 2.2, 25.47], [-0.03, 4.85, 25.47], [-12.75, 4.86, 24.11], [-0.03, 0.93, 22.95], [-0.03, 3.62, 22.82], [-12.74, 2.22, 22.94], [-12.75, 4.86, 21.32], [-14.02, 2.43, 20.46], [-11.5, 2.05, 20.44], [-0.03, 5.09, 20.19]], "largest_force_eV_per_A": 0.047}, "run_times": ["structure search with the learned potential PET-MAD and D3 (140 atoms): 207 s on 16 vCPUs (AMD EPYC).", "r²SCAN+rVV10 relaxation of a slab in our DFT code, 7 runs (60 to 140 atoms): 81 to 583 s each on 16 vCPUs (AMD EPYC, Intel Xeon).", "r²SCAN+rVV10 single point of a slab in our DFT code, 7 runs (60 to 140 atoms): 49 to 233 s each on 16 vCPUs (AMD EPYC, Intel Xeon)."]}